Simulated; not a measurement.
{"formula": "Th(HSO4)2(SO4)", "space_group": "P-1", "property": "band gap", "method": {"name": "HSE06, without phonons or spin–orbit coupling, but for the values that name the coupling", "program": "dft"}, "notes": ["The change that spin–orbit coupling makes to the gap is from HSE06 made self-consistent with it.", "Coordinates of k are in the reciprocal axes of the conventional cell."], "values": {"band_gap_eV": 6.89, "gap_type": "indirect, but nearly direct", "valence_top_at": "Γ", "conduction_bottom_at": "zone-boundary point k = (0, 0.5, 0)", "least_direct_gap_eV": 6.91, "least_direct_gap_at": "Γ", "band_gap_with_spin_orbit_eV": 6.83, "least_direct_gap_with_spin_orbit_eV": 6.86}, "structure": {"cell": {"a": 5.785, "b": 9.04, "c": 9.58, "alpha": 65.08, "beta": 87.75, "gamma": 88.82}, "sites": [["Th", "2i", 0.2461, 0.3244, 0.3239], ["H", "2i", 0.1313, 0.7747, 0.0935], ["H", "2i", 0.4503, 0.1785, 0.7717], ["S", "2i", 0.2501, 0.398, 0.6881], ["S", "2i", 0.2546, 0.6951, 0.925], ["S", "2i", 0.2632, 0.8765, 0.4084], ["O", "2i", 0.0168, 0.4292, 0.7357], ["O", "2i", 0.0593, 0.7109, 0.8282], ["O", "2i", 0.0722, 0.7675, 0.4995], ["O", "2i", 0.1974, 0.0448, 0.379], ["O", "2i", 0.2205, 0.8207, 0.9958], ["O", "2i", 0.286, 0.2155, 0.7887], ["O", "2i", 0.2698, 0.5329, 0.049], ["O", "2i", 0.2691, 0.4294, 0.5261], ["O", "2i", 0.3054, 0.8594, 0.2646], ["O", "2i", 0.4242, 0.4888, 0.7267], ["O", "2i", 0.4682, 0.7499, 0.8328], ["O", "2i", 0.4748, 0.8301, 0.5003]], "relaxed_in": "r²SCAN", "starting_structure": "a calculated one from the Materials Project"}, "ground_state": {"method": "r²SCAN", "program": "dft", "energy_above_hull_meV_per_atom": 0, "band_gap_eV": 5.18, "band_gap_with_spin_orbit_eV": 5.08, "magnetic_order": "none"}, "notes_on_the_results": {"on_the_method": {"known_error": "In our tests on 19 crystals other than halides to which it gave over 6 eV, HSE06 missed the measured gap, mostly an edge of absorption, by 0.65 eV on average, and was usually too narrow."}}, "run_times": {"this_property": ["HSE06 single point with band energies (36 atoms, 12 k-points, bands at 7 k-points): 40 s on 16 vCPUs (AMD EPYC).", "HSE06 single point (36 atoms, 12 k-points): 25 s on 16 vCPUs (AMD EPYC).", "HSE06+SOC single point (36 atoms, 12 k-points): 2.5 min on 16 vCPUs (AMD EPYC).", "Together these used 57 vCPU-minutes."]}}